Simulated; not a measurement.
{"property": "capture of carriers at a defect's level", "host": "fluorite CaF₂", "formula": "CaF2", "space_group": "Fm-3m", "defect": "a vacancy of F", "symbol": "v_F", "level": "(+1/0)", "series": ["Capture at the levels of v_F in fluorite CaF₂", "Capture at the (+1/0) level of v_F in fluorite CaF₂, alone and with a neighbouring defect", "Capture at the (+1/0) level of defects on a site of F in fluorite CaF₂", "Capture at the (+1/0) level of a vacancy on an anion's site, in several hosts"], "method": "Every value is calculated by DFT, and not measured, in our plane-wave PAW DFT code. Each is under its method's name: the screened hybrid HSE06; DD-r²SCAN, which is r²SCAN with a share of 1/ε∞ = 0.456 of unscreened exact exchange; the middle-range hybrid HISS; or plain r²SCAN, whose gap is too narrow. The cell has 120 sites, on r²SCAN's lattice, with one mean-value k-point and smooth cutoffs centred on 510 eV (HSE06 and HISS) and 570 eV (DD-r²SCAN and r²SCAN). Each charge's start came from a search of many sites, shapes and spins in r²SCAN and HSE06, on an earlier build. HSE06 relaxed those starts. To find two states that a downhill path joins, one charge's structure is then given the other charge and relaxed. Each method relaxed both states at those spins, and followed each along the line through the minima, with closed shells kept unpolarised. Lower electronic states were searched for at both minima's structures, and not at the other points. The points take a looser SCF tolerance than the default, which moved a test's energy by under 0.2 meV. Where the carrier leaves its orbital on the defect, the difference of the two curves is extended as a straight line. Levels have Kumagai and Oba's correction (Phys. Rev. B 89, 195205), and count from that method's own band edges. The ions beyond the cell are added, as a second vibration that a point charge displaces, to the relaxation energies, Huang–Rhys factors, light, barriers and cross-sections. Cross-sections follow Alkauskas, Yan and Van de Walle (Phys. Rev. B 90, 075202), on each method's anharmonic curves. All take HSE06's electron–phonon coupling with the bands within 26 meV of the edge, uncorrected for the cell's charge, and a point charge's Sommerfeld factor at HSE06's harmonic mean mass. That analysis is by our own code. There is no spin–orbit coupling, dispersion term, vibrational entropy or narrowing of the gap by vibrations.", "lab_check": {"result": "This kind missed most of the marks that were set before it was compared with measurements. Only its levels passed. The figures are HSE06's, mostly for Si, Ge and GaN, and no gate oxide or silicon nitride was checked.", "levels": "Passed in HSE06 and DD-r²SCAN, and missed in the other two. 55 of 57 were found, and missed by 0.13 eV on average (10% of the gap), and by up to 0.67. DD-r²SCAN's missed by 0.13, HISS's by 0.18 and r²SCAN's by 0.28. Differences within a host missed by 0.14 eV, which is 90% of their mean size, though those over 0.2 eV had the right sign in 93% of pairs. The only three in oxides (Ga₂O₃ and ZnO) were all about 0.4 eV too shallow (34 to 71% of their depth). HSE06's gaps of GaN and AlN are 8% too narrow, and the other hybrids' 5 to 16% too wide. Oxides' gaps may be further off.", "relaxation_energies": "Missed. 20 were too large by 0.17 eV on average (53% of the measured mean), as an offset and not a factor, and the other hybrids' were larger still. In GaN about 0.07 eV of that comes from how the measured ones are defined. Changes within a host were good to 28%, and those over 0.1 eV had the right sign in 96% of pairs. Ten phonon energies were 37% too low, largely as they leave out the ions beyond the cell.", "light": "Missed. All 16 energies were too low, by 0.45 eV on average (17%; DD-r²SCAN's missed by 12% and HISS's by 11%) and by up to 1.3 in ZnO, though changes over 0.2 eV within a host all had the right sign. Ten widths in GaN were within 11% on average, but their order was unreliable.", "cross_sections": "Missed badly. 30 of 44 got a value. The 16 that release under three times their relaxation energy were off by a median factor of 10, and by up to 10⁵. The other 14 were off by a median factor of about 6,000, and by up to 10¹⁰ or more, nearly all too low, as were all 7 at attractive centres.", "barriers": "Missed. The cross-sections' own had a value for only 11, which missed by 0.02 eV on average, or as much as their size. Of the 16 classical barriers on the curves, 8 were under 0.1 eV, and the rest were 0.12 to 2.3 eV. So a high barrier or a small cross-section here doesn't show that the real capture is slow."}, "known_error": "A random sample, of 69 levels of 25 defects, was repeated in HSE06 in a cell about twice as large, at one k-point. In gaps over 2 eV the levels moved by 0.3% of the gap on average, the relaxation energies by 1.5% of their mean and the barriers by 5% of theirs. In narrower gaps those were 1.3%, 7% and 27%, the last mostly in a few cases. Cross-sections typically moved under twofold, but at worst by over 10⁵ (in Ge). By the later, fuller set of those repeats, about one in nine distances between the minima, and one in seven Huang–Rhys factors, moved by 10% or more. Searching 26 crossings in all coordinates changed their barriers by about 20% of their mean, and lowered 5 by over 0.1 eV. In a small cell, VASP's HSE06 repeated 172 sums of the two relaxation energies to 0.3% of their mean in the wider gaps, and to 0.5% in the narrower. In one more it ended in another electronic state, and was 55% higher. A barrier that rests on an extended curve is rough. Searching 61 defects again, with three times the random moves, found a lower state at 7 of their 183 stable charges (4%).", "definitions": "Q is the mass-weighted distance along the straight line from the higher charge's minimum (x = 0) to the lower's (x = 1). A charge's relaxation energy is its energy at the other's structure above its own minimum. Its phonon energy is from the cell's curvature along Q about that minimum, and its Huang–Rhys factor counts the phonons in its relaxation. A barrier on the curves is the least classical energy at which the two states meet, with the carrier at its band's edge. Tunnelling or a crossing off the line can make a real activation energy far lower, and a repulsive centre's field adds to it. Marcus's is (released − λ)²/4λ, for the mean relaxation energy λ, where the two are within twofold. A capture is inverted if it releases more than the final charge's relaxation energy. Light's energies are vertical ones, between the level and that band's edge. They're given where they lie in the gap and both charges keep the carrier on the defect, and don't show that it glows. A width is at half height, for a Gaussian. It takes one vibration along the line for all those in the cell, and so is narrower than they would give wherever soft and stiff ones both take part. A cross-section is for direct capture by many phonons alone, into one final structure, and is the coefficient over √(3kT/m), with the density-of-states mass. It leaves out capture through excited or hydrogen-like states, other vibrations, Auger capture and light, so a real one can be far larger. The carrier is taken to be in its band, though many oxides trap holes by themselves. A host's atom between the sites, with an empty site beside it, has sometimes just swung aside by about 1 Å, with its bonds whole. A small v is a vacancy.", "band_gap_eV": {"HSE06": 9.44, "DD-r²SCAN": 12.76, "HISS": 10.6, "r²SCAN": 8.03}, "level_above_valence_band_eV": {"HSE06": 7.66, "DD-r²SCAN": 9.92, "HISS": 8.58, "r²SCAN": 6.47}, "distance_between_the_minima_u½Å": {"HSE06": 3.6, "DD-r²SCAN": 3.57, "HISS": 3.6, "r²SCAN": 3.54}, "longest_move_of_an_atom_Å": {"HSE06": 0.24, "DD-r²SCAN": 0.24, "HISS": 0.24, "r²SCAN": 0.23}, "part_of_each_relaxation_energy_from_ions_beyond_the_cell_eV": 0.56, "states": [{"charge": 1, "net_spin_μB": 0, "structure_in_HSE06": "A 4-fold site of F is empty.", "relaxation_energy_eV": {"HSE06": 1.97, "DD-r²SCAN": 2.03, "HISS": 2.01, "r²SCAN": 1.89}, "phonon_energy_meV": {"HSE06": 30, "DD-r²SCAN": 30, "HISS": 30, "r²SCAN": 29}, "Huang_Rhys_factor": {"HSE06": 57.0, "DD-r²SCAN": 58.0, "HISS": 58.0, "r²SCAN": 55.0}}, {"charge": 0, "net_spin_μB": 1, "structure_in_HSE06": "A 4-fold site of F is empty.", "relaxation_is_a_rough_one_from_an_extended_curve_in": "HSE06 and r²SCAN", "relaxation_energy_eV": {"HSE06": 1.95, "DD-r²SCAN": 2.09, "HISS": 2.0, "r²SCAN": 1.83}, "phonon_energy_meV": {"HSE06": 32, "DD-r²SCAN": 34, "HISS": 33, "r²SCAN": 32}, "Huang_Rhys_factor": {"HSE06": 52.0, "DD-r²SCAN": 55.0, "HISS": 53.0, "r²SCAN": 49.0}}], "electron_capture": {"reaction": "v_F(+1) + e⁻ → v_F(0)", "centre": "attractive", "energy_released_eV": {"HSE06": 1.78, "DD-r²SCAN": 2.84, "HISS": 2.02, "r²SCAN": 1.57}, "barrier_rests_on_an_extended_curve_in": "HSE06, DD-r²SCAN and r²SCAN", "barrier_on_the_curves_eV": {"HSE06": 0.0, "DD-r²SCAN": 0.08, "HISS": 0.0, "r²SCAN": 0.01}, "Marcus's_barrier_eV": {"HSE06": 0.0, "DD-r²SCAN": 0.08, "HISS": 0.0, "r²SCAN": 0.01}, "emitted_light_eV": {"DD-r²SCAN": 0.76}, "absorbed_light_that_frees_the_carrier_eV": {"HSE06": 3.75, "DD-r²SCAN": 4.87, "HISS": 4.03, "r²SCAN": 3.45}, "doubts_on_the_cross_section": "A value over 7.8e-14 cm² passes what s-wave scattering allows at 300 K, so it only shows that the capture is very fast.", "direct_multiphonon_cross_section_at_300_K_cm²": {"HSE06": 2.9e-12, "DD-r²SCAN": 3.7e-13, "HISS": 3.8e-12, "r²SCAN": 2.2e-12}, "its_range_among_the_hybrids_in_decades": 1.0, "in_HSE06": {"coupling_eV_per_u½Å": 0.12, "coupling_taken_at": "v_F(0)", "Sommerfeld_factor_at_300_K": 17.0, "coefficient_at_300_K_cm³_per_s": 4.5e-05, "cross_section_cm²": {"150 K": 6.7e-12, "450 K": 1.7e-12}, "its_activation_energy_near_300_K_eV": -0.03}}, "hole_capture": {"reaction": "v_F(0) + h⁺ → v_F(+1)", "centre": "neutral", "energy_released_eV": {"HSE06": 7.66, "DD-r²SCAN": 9.92, "HISS": 8.58, "r²SCAN": 6.47}, "barrier_on_the_curves_eV": {"HSE06": "over 2.5", "DD-r²SCAN": "over 2.5", "HISS": "over 2.5", "r²SCAN": "over 2.5"}, "Marcus's_barrier_eV": {"HSE06": "over 2.5", "DD-r²SCAN": "over 2.5", "HISS": "over 2.5", "r²SCAN": "over 2.5"}, "emitted_light_eV": {"HSE06": 5.7, "DD-r²SCAN": 7.89, "HISS": 6.57, "r²SCAN": 4.58}, "its_width_at_0_K_eV": {"HSE06": 0.64, "DD-r²SCAN": 0.65, "HISS": 0.65, "r²SCAN": 0.63}, "absorbed_light_that_frees_the_carrier_eV": {"DD-r²SCAN": 12.0, "HISS": 10.58}, "doubts_on_the_cross_section": "In HSE06 the capture releases over three times its relaxation energy, where one vibration gives far too little, and other routes usually take over. The coupling along the line is very weak, as it is where symmetry forbids it, so other vibrations, or a band just past the edge, may carry the capture.", "direct_multiphonon_cross_section_at_300_K_cm²": {"HSE06": "under 1e-24", "DD-r²SCAN": "under 1e-24", "HISS": "under 1e-24", "r²SCAN": "under 1e-24"}, "in_HSE06": {"coupling_eV_per_u½Å": 0.0004, "coupling_taken_at": "v_F(0)", "Sommerfeld_factor_at_300_K": 1.0}}, "agreement_between_methods": {"the_level_lies": {"in the gap's upper half": "HSE06, DD-r²SCAN, HISS and r²SCAN"}, "the_lower_barrier_on_the_curves_is": {"the electron's": "HSE06, DD-r²SCAN, HISS and r²SCAN"}, "the_electron's_capture_is": {"not inverted": "HSE06 and r²SCAN", "inverted": "DD-r²SCAN and HISS"}, "the_hole's_capture_is": {"inverted": "HSE06, DD-r²SCAN, HISS and r²SCAN"}, "range_of_λ_among_the_hybrids_as_percent_of_its_mean": 5}, "atoms_in_HSE06": {"orbital_that_takes_the_carrier": "By Löwdin's projections at x = 0.5 and one k-point, which can make like atoms differ, it has 21% on Ca3 (mostly s), 21% on Ca2 (mostly s), 21% on Ca4 (mostly s) and 21% on Ca1 (mostly s), and 1% on the half of the atoms that is furthest from the defect.", "bonds_and_near_distances_that_change_most_Å_from_+1_to_0": ["Ca2–Ca4 4.140 → 3.883", "Ca4–Ca1 4.140 → 3.883", "Ca3–Ca4 4.139 → 3.883", "Ca10–F4 2.524 → 2.365", "F5–Ca9 2.524 → 2.365", "Ca6–F3 2.522 → 2.366", "Ca7–F1 2.513 → 2.364", "F2–Ca8 2.513 → 2.364", "Ca5–F6 2.503 → 2.363"], "shortest_distances_between_a_vacancy's_neighbours_Å": ["Ca–Ca 4.13 → 3.88 (3.85 in the perfect crystal)", "Ca–Ca 4.13 → 3.88 (3.85 in the perfect crystal)", "Ca–Ca 4.14 → 3.88 (3.85 in the perfect crystal)", "Ca–Ca 4.14 → 3.88 (3.85 in the perfect crystal)", "Ca–Ca 4.14 → 3.88 (3.85 in the perfect crystal)", "Ca–Ca 4.14 → 3.88 (3.85 in the perfect crystal)"], "columns": "atom | place at x = 0, in Å from the defect's middle | move to x = 1, in Å | moments at x = 0 and 1, in μB | Bader charges likewise", "nearest_atoms": ["F1 | 0.00 2.46 0.00 | 0.00 0.24 0.00 | 0.00 0.03 | -0.86 -0.88", "F2 | 0.00 0.00 2.46 | 0.00 0.00 0.24 | 0.00 0.03 | -0.86 -0.88", "F3 | -2.46 -0.01 -0.01 | -0.24 0.01 0.01 | 0.00 0.03 | -0.86 -0.88", "F4 | 0.00 0.00 -2.46 | 0.00 0.00 -0.24 | 0.00 0.03 | -0.86 -0.88", "F5 | 0.00 -2.46 0.00 | 0.00 -0.24 0.00 | 0.00 0.03 | -0.86 -0.88", "F6 | 2.46 0.01 0.01 | 0.24 -0.01 -0.01 | 0.00 0.03 | -0.86 -0.88", "Ca1 | -1.46 1.46 -1.47 | 0.09 -0.09 0.09 | 0.00 0.18 | 1.70 1.65", "Ca2 | -1.46 -1.47 1.46 | 0.09 0.09 -0.09 | 0.00 0.18 | 1.70 1.65", "Ca3 | 1.46 -1.46 -1.46 | -0.09 0.09 0.09 | 0.00 0.19 | 1.70 1.65", "Ca4 | 1.46 1.47 1.47 | -0.09 -0.09 -0.09 | 0.00 0.19 | 1.70 1.65", "Ca5 | 4.06 -1.36 1.37 | 0.01 0.00 -0.01 | 0.00 0.01 | 1.72 1.71", "Ca6 | -4.07 1.36 1.36 | -0.01 0.00 0.00 | 0.00 0.01 | 1.71 1.71", "Ca7 | 1.36 4.07 -1.36 | 0.00 0.00 0.00 | 0.00 0.01 | 1.72 1.71", "Ca8 | 1.36 -1.36 4.07 | 0.00 0.00 0.00 | 0.00 0.01 | 1.71 1.71", "Ca9 | -1.37 -4.07 -1.37 | 0.01 0.00 0.01 | 0.00 0.01 | 1.72 1.71", "Ca10 | -1.37 -1.37 -4.07 | 0.01 0.01 0.00 | 0.00 0.01 | 1.72 1.71"], "Bader_electrons_on_no_atom_in_the_whole_cell": [0.0, 0.44]}, "curves_in_HSE06": {"columns": "x | Q in u½Å | the cell's energy in eV above its own minimum, of v_F(+1) | of v_F(0). Brackets mark a point that the curve leaves out, as one charge's electrons are changing their state there or before it, and a dash one that wasn't obtained.", "points": ["-1.38 | -4.98 | 2.608 | –", "-1.02 | -3.67 | 1.404 | –", "-0.67 | -2.40 | 0.600 | (2.257)", "-0.32 | -1.15 | 0.138 | (1.768)", "0.00 | 0.00 | 0.000 | (1.300)", "0.25 | 0.90 | 0.085 | 0.814", "0.50 | 1.80 | 0.344 | 0.383", "0.75 | 2.70 | 0.781 | 0.099", "1.00 | 3.60 | 1.402 | 0.000", "1.30 | 4.69 | 2.397 | 0.149", "1.60 | 5.77 | 3.674 | 0.606", "1.91 | 6.87 | 5.277 | 1.404", "2.23 | 8.03 | 7.277 | 2.603"]}, "host_crystal": {"primitive_cell_Å": ["2.7193 -2.7193 0.0000", "-2.7193 0.0000 -2.7193", "2.7193 2.7193 0.0000"], "supercell_matrix": [[-4, -3, -1], [-2, 2, 1], [-2, -3, -4]], "nearest_image_Å": 12.8, "means_over_directions_in_r²SCAN": {"optical_permittivity": 2.19, "static_permittivity": 7.24, "mean_longitudinal_optical_phonon_meV": 59}, "masses_of_one_band_and_valley_in_HSE06": {"electron": {"density_of_states": 0.55, "harmonic_mean": 0.55}, "hole": {"density_of_states": 3.4, "harmonic_mean": 1.9}}}, "run_times": ["HSE06 relaxation and search for lower electronic states in our DFT code, 3 runs (119 atoms): 18 to 21 s each on one H100.", "HSE06 in our DFT code: both charges' relaxations, the points of both curves, and the searches for lower electronic states (119 atoms): 110 s on one H100.", "HSE06 relaxation of the perfect supercell, and band edges in the primitive cell, in our DFT code (120 atoms): 10 s on one H100.", "HSE06 electron–phonon couplings with the band edges in our DFT code (119 atoms): 126 s on one H100.", "DD-r²SCAN in our DFT code: both charges' relaxations, the points of both curves, and the searches for lower electronic states (119 atoms): 169 s on one H100.", "DD-r²SCAN relaxation of the perfect supercell, and band edges in the primitive cell, in our DFT code (120 atoms): 18 s on one H100.", "HISS in our DFT code: both charges' relaxations, the points of both curves, and the searches for lower electronic states (119 atoms): 195 s on one H100.", "HISS relaxation of the perfect supercell, and band edges in the primitive cell, in our DFT code (120 atoms): 21 s on one H100.", "r²SCAN in our DFT code: both charges' relaxations, the points of both curves, and the searches for lower electronic states (119 atoms): 512 s on 32 vCPUs (AMD EPYC 9755).", "r²SCAN relaxation of the perfect supercell, and band edges in the primitive cell, in our DFT code (120 atoms): 43 s on 32 vCPUs (Intel Xeon)."]}